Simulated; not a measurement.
{"material": "amorphous La₇₈Ta₁₄Zr₈ oxide", "nominal_atomic_percent": {"La": 29.1, "O": 62.69, "Ta": 5.22, "Zr": 2.99}, "how_its_cells_were_made": "The learned potential PET-MAD-S 1.6 cooled 6 melts of about 99 atoms (starting temperature 3600 to 4400 K) at 84 to 250 K/ps, with its pressure corrected to DFT's, to 45% of their starting temperature, and then to 300 K in a few ps. VASP, in r²SCAN+rVV10 without spin, then relaxed each glass's atoms and volume at 0 K. Springs kept the hot anions from pairing. So fast a quench leaves more disorder than a real glass has, and the composition may really crystallise or unmix.", "cell": "Number 1 of 6. One cell's values scatter about the glass's.", "atoms_in_the_cell": {"La": 29, "O": 62, "Ta": 5, "Zr": 3}, "structure": {"method": "A learned potential's quench, last relaxed in r²SCAN+rVV10 by our DFT code.", "cubic_cell_side_angstrom": 11.637, "positions_angstrom": {"La": [[9.99, 9.91, 9.92], [8.5, 7.29, 0.93], [5.75, 4.32, 6.99], [1.89, 5.56, 6.68], [6.29, 10.38, 11.2], [2.38, 10.48, 5.51], [2.24, 4.2, 10.69], [6.37, 4.29, 10.55], [2.17, 7.35, 3.5], [8.8, 2.44, 5.24], [2.94, 10.22, 1.27], [2.86, 3.53, 3.62], [4.9, 7.9, 5.84], [5.62, 1.9, 1.59], [8.4, 1.41, 9.4], [11.28, 0.7, 7.05], [0.16, 1.0, 11.45], [10.68, 5.44, 3.59], [2.86, 2.23, 7.6], [2.21, 10.26, 9.25], [8.83, 10.43, 5.67], [5.61, 10.89, 7.62], [6.39, 9.73, 3.28], [9.79, 4.76, 7.83], [11.04, 9.53, 3.23], [4.79, 6.91, 1.18], [8.78, 0.55, 2.08], [6.76, 4.76, 3.25], [4.19, 7.4, 9.34]], "O": [[5.03, 1.45, 6.87], [10.74, 8.41, 0.05], [10.17, 0.63, 4.44], [6.55, 8.54, 1.25], [6.43, 3.1, 5.13], [9.73, 5.15, 1.45], [7.36, 10.98, 9.22], [4.11, 6.25, 7.26], [7.59, 2.59, 2.65], [3.36, 3.75, 5.91], [10.02, 7.92, 5.13], [4.51, 3.09, 9.16], [8.71, 3.25, 11.15], [11.51, 3.27, 10.91], [11.27, 0.2, 2.11], [8.06, 8.45, 10.42], [4.4, 8.23, 3.44], [6.75, 5.58, 0.9], [1.28, 10.53, 11.45], [10.83, 0.52, 9.34], [7.13, 8.73, 5.4], [4.33, 0.01, 9.31], [1.26, 2.34, 2.17], [9.54, 5.73, 10.18], [8.81, 0.61, 7.05], [1.33, 5.28, 4.28], [0.04, 7.4, 2.43], [10.63, 3.05, 3.59], [4.32, 9.08, 11.05], [1.61, 8.03, 5.79], [1.32, 1.29, 4.87], [11.37, 6.37, 7.21], [0.47, 5.67, 0.07], [8.12, 6.37, 7.36], [4.15, 3.04, 0.19], [7.58, 3.55, 8.36], [4.2, 0.32, 0.36], [9.18, 8.74, 7.85], [11.36, 10.17, 5.66], [1.77, 9.83, 3.31], [1.91, 0.1, 7.42], [7.26, 0.29, 4.6], [6.57, 11.42, 1.68], [6.25, 1.64, 10.78], [9.03, 4.93, 5.26], [2.31, 1.69, 10.18], [0.16, 9.5, 8.34], [4.29, 1.62, 3.47], [6.28, 6.04, 5.28], [8.24, 6.68, 3.28], [9.28, 0.02, 11.51], [6.47, 6.34, 9.44], [8.78, 9.98, 3.07], [6.16, 8.55, 8.06], [2.38, 7.82, 1.17], [4.36, 5.12, 2.79], [3.66, 9.36, 7.54], [1.66, 7.74, 10.16], [10.56, 2.87, 6.85], [1.78, 4.17, 8.47], [4.78, 10.81, 5.19], [4.09, 5.73, 10.89]], "Ta": [[0.77, 7.5, 0.14], [0.1, 1.53, 3.46], [10.11, 4.45, 11.4], [7.66, 7.7, 8.7], [4.26, 1.58, 10.46]], "Zr": [[5.52, 1.21, 4.97], [11.35, 8.34, 6.76], [8.21, 6.92, 5.31]]}}, "density": {"method": "The volume that VASP's r²SCAN+rVV10 gave after the learned potential's quench.", "known_error": "It was 4% from the measured density (root mean square) in 45 oxide glasses and dense films.", "g_per_cm3": 6.53}, "thermal_conductivity": {"method": "Calculated by the harmonic theory of Allen and Feldman, in r²SCAN+rVV10 without spin, by our plane-wave PAW DFT code. That relaxed the cell's atoms again at its volume, to 0.003 eV/Å, and found its force constants by perturbation theory, at 500 eV and Γ. They were interpolated to 4×4×4 wavevectors, with the long-ranged forces of the Born charges. A mode's diffusivity sums its couplings to the others by the heat flux, and we gave that sum's delta function a Gaussian's standard deviation of 0.85 meV, which is four spacings of the lower half of the modes. The modes have Bose–Einstein statistics, and the structure is frozen at every temperature. Anharmonicity, the long free paths of sound waves, any electrons' heat and a film's interfaces are left out.", "known_error": "It usually reads low, and it failed its check on films. For about 55 bulk oxide glasses at room temperature, it gave a median 0.8 of the measured value, and 0.65 to 1.1 for eight in ten. About a quarter of those were measured as diffusivities, which we multiplied by our own heat capacities. For 19 oxide and nitride films the median was 0.8 too, but that range was 0.5 to 1.6, and it predicted the changes between one laboratory's films no better than assuming none. In–Zn and In–Ga–Zn oxides read 0.45 to 0.75, and no oxide of Hf or Zr could be checked. Other temperatures are nearly unchecked, and the cold values can be much lower still, as Si₃N₄'s was at 100 K.", "at_300_k_w_per_m_k": 0.749, "along_x_y_and_z_at_300_k_w_per_m_k": [0.711, 0.798, 0.74], "by_temperature_w_per_m_k": {"100 K": 0.442, "150 K": 0.571, "200 K": 0.656, "250 K": 0.712, "300 K": 0.749, "400 K": 0.793, "500 K": 0.817, "600 K": 0.83}}, "dielectric_response": {"method": "Perturbation theory in r²SCAN+rVV10 by our DFT code, on a shifted 2×2×2 mesh, with the ions' part from the harmonic modes at Γ. One soft mode can dominate that part in a cell.", "known_error": "These weren't themselves checked against measurements. In 356 oxide cells both constants were a median 2% above those of a method in VASP, whose static constant erred by about 25% against measured oxides. That one was 1.6 to 1.8 times too high for five of nine films with much La or Zr, and only 0.4 to 0.6 of the four highest measured constants, those of Nb₂O₅, SrTa₂O₆, LaLuO₃ and a bismuth borate.", "electronic_dielectric_constant": 4.33, "static_dielectric_constant": 29.8, "mean_born_charges_e": {"La": 4.16, "O": -2.61, "Ta": 5.26, "Zr": 4.94}}, "notes_on_the_results": {"remarks": ["2 of the 6 melts showed Bragg peaks at first, and ended amorphous only when cooled again, faster."]}, "run_times": ["r²SCAN+rVV10 relaxation, perturbation theory with a field and Allen–Feldman sums in our DFT code (99 atoms): 780 s on 16 vCPUs (AMD EPYC)."]}